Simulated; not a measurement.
{"formula": "SiO2", "space_group": "P4_12_12", "property": "surface energy and band edges", "of": {"face": "(0 0 1)", "termination": "O, with Si at 0.48 Å beneath it as cut"}, "method": {"name": "r²SCAN on a slab, with HSE06 for the band edges that are marked so", "program": "dft", "known_error": "In our tests on ten faces, ionisation energies were on average 0.4 eV off in HSE06 and 0.8 in r²SCAN, and up to 1.1 and 1.7 too low (MgO), and seven faces' affinities 0.3 and 0.4 eV off on average, and up to 0.9 and 1.2; the surface energy is untested."}, "notes": ["The cut parts groups that share a corner in the crystal, and leaves the bridging O on only one of them. Such a face may bond again in a way that wasn't found, and lie much lower.", "The band edges are the crystal's own, and leave out the face's states in the gap.", "The cut breaks 8.1 Si–O (1.61 Å) bonds per nm², for the two new faces together.", "The slab is bare and stoichiometric. A learned potential (PET-OMat) chose its cut and starting positions, from which r²SCAN relaxed it, with its middle held. A reconstruction may have been missed.", "The remaining notes are on the crystal's structure and ground state.", "A real form can lie above another if it is made at high pressure or temperature. DFT can also misrank two forms, as r²SCAN puts rutile above anatase, and hcp Co above bcc.", "The gap in r²SCAN is typically 20 to 30% too narrow, by our tests."], "caution": "Some of these results are doubtful; see the notes after them.", "values": {"surface_energy_J_per_m2": 2.21, "ionisation_energy_eV": 9.88, "electron_affinity_eV": 3.54, "ionisation_energy_hse06_eV": 10.8, "electron_affinity_hse06_eV": 3.29, "gap_at_face_eV": 4.51, "filled_surface_states_above_valence_top_eV": 1.54, "empty_surface_states_below_conduction_bottom_eV": 0.29, "tensile_surface_stress_averaged_over_directions_N_per_m": 0.2, "outer_atoms_move_out_from_slab_middle_A": {"O": -0.11}}, "measured": ["Measured on SiO2 (phase not stated): electron affinity 0.9 eV.", "Measured on SiO2 (amorphous): electron affinity 0.9 eV (298 K).", "Measured on SiO2 (amorphous): ionisation energy 9.4 eV.", "Measured on SiO2 (phase not stated): mean surface energy 0.307 J/m² (silica).", "Measured on SiO2 (phase not stated): mean surface energy 0.287 J/m².", "Measured on SiO2 (amorphous): mean surface energy 0.26 J/m² (296 K, total surface energy (enthalpy), heat of solution)."], "structure": {"cell": {"a": 4.984, "c": 6.926}, "sites": [["Si", "4a", 0.1982, 0.1982, 0], ["O", "8b", 0.1081, 0.7616, 0.4309]], "relaxed_in": "r²SCAN", "starting_structure": "a measured one from the Crystallography Open Database", "slab": {"atoms": 36, "thickness_A": 20.8, "surface_cell": {"a": 4.98, "b": 4.98, "gamma": 90.0}}}, "ground_state": {"method": "r²SCAN", "program": "dft", "energy_above_hull_meV_per_atom": 7, "magnetic_order": "none"}, "notes_on_the_results": {"notes": ["The face's states suggest that broken Si–O bonds are left dangling, and a face that rebonds can have a far lower energy and other band edges.", "The gap is wider than any in our tests, so the band edges may be off by more than in those.", "Another cut of this face gives 2.26 J/m².", "The remaining notes are on the crystal's structure and ground state.", "The crystal lies 7 meV per atom above another structure of this formula, a measured one (COD 9005017) in space group P3_221."]}, "run_times": {"this_property": ["The learned potential PET-OMat, first guess at the structure, which DFT may not use (12 atoms): 11 s on 4 vCPUs (Intel Xeon).", "The learned potential PET-OMat, screening and relaxations of candidate slabs, 4 runs (at most 128 atoms): from 2.0 min (1 face) to 18 min (14 faces) on 16 vCPUs, summing to 28 min.", "r²SCAN relaxation in a fixed cell, 8 runs (cell with vacuum): from 12 s (36 atoms, 12 k-points, 7 steps) to 78 s (120 atoms, 4 k-points, 10 steps) on 16 vCPUs (AMD EPYC), summing to 4.2 min.", "r²SCAN single point, 7 runs (cell with vacuum): from 14 s (36 atoms, 25 k-points) to 44 s (120 atoms, 9 k-points) on 16 vCPUs (AMD EPYC), summing to 2.5 min.", "r²SCAN single point, 8 runs: from 7 s (12 atoms, 75 k-points) to 26 s (24 atoms, 25 k-points, cell with vacuum) on 4 vCPUs (AMD EPYC), summing to 2.1 min.", "r²SCAN single point with band energies, 4 runs (cell with vacuum): from 23 s (36 atoms, 25 k-points, bands at 28 k-points) to 93 s (120 atoms, 9 k-points, bands at 17 k-points) on 16 vCPUs (AMD EPYC), summing to 3.2 min.", "r²SCAN single point with band energies, 2 runs (12 atoms, bands at 1 k-point): 7 s (32 k-points) and 7 s (75 k-points) on 4 vCPUs (AMD EPYC).", "HSE06 single point (12 atoms, 32 k-points): 9 s on 16 vCPUs (AMD EPYC).", "HSE06 single point, 4 runs (cell with vacuum): from 69 s (24 atoms, 9 k-points) to 17 min (72 atoms, 4 k-points) on 16 vCPUs (AMD EPYC), summing to 23 min.", "Together these used 16 vCPU-hours.", "These runs were for 4 cuts of its faces together."]}}